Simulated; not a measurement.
{"material": "TiPt₃ on diamond(001)", "family": "contacts to diamond", "design": {"semiconductor": "diamond", "face": "(001)", "contact": "TiPt3", "termination": null}, "name": "TiPt₃ on diamond(001)", "semiconductor": "diamond", "semiconductor_face": "(001)", "contact": "TiPt3", "contact_structure": "relaxed from COD 1539263", "contact_space_group": "Pm-3m", "spin": "none, so any magnetic order is left out", "terminating_element": null, "segregated_element": null, "method": "Periodic cells of alternating semiconductor and contact, each with two interfaces and its own orientation of the contact, which takes the strain. The learned potential PET-MAD chose each cell's endings and arrangement. Our DFT code then relaxed all but the semiconductor's middle in r²SCAN (PAW, 480 eV). A barrier joins r²SCAN's Fermi level to the bulk's HSE06 band edges through the electrostatic potential in that middle, with spin–orbit coupling in the valence edge. It and the interface energy are means of the cell's two interfaces. The interface energy is against the bulk semiconductor and the strained contact, whose strain energy is the learned potential's, at the chemical potentials given, which are in the middle of any range that is left free, and against the pure element for any added atoms. That with no reservoir has each cell at the potentials that favour it least, of those that the two crystals allow. A relaxation has settled once its forces are under 0.12 eV/Å and the next step promises under 0.03 eV, or once they are under 0.35 eV/Å and two steps have gained under 0.03 eV.", "check_against_measurements": {"summary": "This method failed its comparison with measurements on such contacts. Against published hole barriers of 38 contacts on bare or terminated diamond, it was 0.62 eV off (root mean square), and 0.31 eV too high on average. The difference between two contacts or terminations was 0.66 eV off, which ties with the 0.67 eV of predicting none. Compounds and interface energies are unchecked. That comparison came before terminated faces were made to keep their order, and a rerun of most of those cases was no better. The calculated gap is 5.30 eV, against a measured 5.47 (as quoted by Baumann and Nemanich, Journal of Applied Physics 83, 2072, 1998). So these values are this method's, and aren't known to be a real contact's.", "properties": {}}, "notes": ["with one cell, the barrier is that of the arrangement found, and another search could give a different one", "every interface is clean and at 0 K; the search lets the outer 3 to 4 Å of each crystal mix, which for a reactive metal can take up most or all of the contact, as that may be only 11 Å thick", "the search is short and can miss the lowest arrangement, and the barriers have no image lowering or band bending", "the k-mesh is shifted to leave out the zone's centre, so states at a band's very edge aren't sampled; a negative barrier means that the Fermi level lies in the band, and its size is rough", "VASP supplied the band edges' small steps from the k-mesh to the true extrema, and the spin–orbit shift"], "electron_barrier_eV": 4.18, "hole_barrier_eV": 1.12, "hse06_band_gap_eV": 5.3, "interface_energy_J_per_m2": 4.09, "interface_energy_with_no_reservoir_J_per_m2": 4.71, "values_are": "means over the cells", "cells_without_a_result": 0, "barrier_standard_error_eV": 0.14, "barrier_standard_error_is": "from the 0.14 eV by which such a contact's cells usually scatter", "chemical_potentials_against_the_elements_eV": {"C": 0.0, "Ti": -1.84, "Pt": -0.61}, "cells": [{"contact_face": "(100)", "contact_strains_percent": [1.5, 1.5], "area_angstrom2": 31.7, "formula": "C100Pt20Ti8", "electron_barrier_eV": 4.18, "hole_barrier_eV": 1.12, "interface_energy_J_per_m2": 4.09, "k_mesh": [6, 6, 1], "largest_force_eV_per_angstrom": 0.345, "relaxation_settled": true, "thickest_mixed_layer_angstrom": 0.0, "contact_atoms": 28, "contact_atoms_over_3.6_angstrom_from_the_semiconductors": 20, "structure_from_the_learned_potential": {"lattice_angstrom": [[2.518, 5.035, 0.0], [-5.035, 2.518, 0.0], [-2.526, 1.267, 32.039]], "species": ["Pt", "Pt", "Pt", "Pt", "Ti", "Ti", "Pt", "Pt", "C", "C", "C", "C", "C", "C", "C", "C", "C", "C", "C", "C", "C", "C", "C", "C", "C", "C", "C", "C", "C", "C", "C", "C", "C", "C", "C", "C", "C", "C", "C", "C", "C", "C", "C", "C", "C", "C", "C", "C", "C", "C", "C", "C", "C", "C", "C", "C", "C", "C", "C", "C", "C", "C", "C", "C", "C", "C", "C", "C", "C", "C", "C", "C", "C", "C", "C", "C", "C", "C", "C", "C", "C", "C", "C", "C", "C", "C", "C", "C", "C", "C", "C", "C", "C", "C", "C", "C", "C", "C", "C", "C", "C", "C", "C", "C", "C", "C", "C", "C", "Pt", "Pt", "Ti", "Ti", "Pt", "Pt", "Pt", "Pt", "Ti", "Ti", "Pt", "Pt", "Pt", "Pt", "Pt", "Pt", "Ti", "Ti", "Pt", "Pt"], "cartesian_positions_angstrom": [[0.004, -0.001, -11.835], [1.259, 2.516, -11.783], [-1.253, 3.777, -11.566], [-2.513, 1.257, -11.534], [-1.865, 5.721, -9.815], [-0.649, 1.831, -9.813], [-3.439, 3.35, -9.629], [0.927, 4.197, -9.624], [1.264, 2.512, -8.141], [-3.768, 2.14, -7.928], [1.259, 5.405, -7.927], [-1.241, 5.465, -7.923], [-1.271, 2.078, -7.92], [0.017, 2.456, -7.189], [-2.528, 5.094, -7.186], [-2.512, 7.549, -7.109], [-0.006, 5.13, -7.106], [-2.506, 2.416, -7.103], [-0.01, 3.78, -6.296], [-2.501, 3.764, -6.3], [0.067, 1.244, -6.209], [-2.58, 6.306, -6.213], [0.002, 6.29, -6.125], [-1.256, 3.77, -5.388], [-3.744, 3.774, -5.348], [1.233, 3.775, -5.348], [-1.239, 1.256, -5.307], [-1.28, 6.289, -5.305], [-1.268, 5.018, -4.454], [-3.777, 5.034, -4.454], [-1.251, 2.52, -4.454], [-3.773, 2.514, -4.44], [1.258, 5.032, -4.442], [0.0, 5.036, -3.561], [-2.518, 2.518, -3.561], [-2.518, 5.036, -3.561], [0.0, 0.0, -3.561], [0.0, 2.518, -3.561], [0.0, 6.294, -2.67], [-2.518, 3.777, -2.67], [-2.518, 6.294, -2.67], [0.0, 1.259, -2.67], [0.0, 3.777, -2.67], [1.259, 3.777, -1.78], [-1.259, 1.259, -1.78], [-1.259, 3.777, -1.78], [-1.259, 6.294, -1.78], [-3.777, 3.777, -1.78], [1.259, 5.036, -0.89], [-1.259, 2.518, -0.89], [-1.259, 5.036, -0.89], [-3.777, 2.518, -0.89], [1.259, 2.518, -0.89], [-2.518, 5.036, 0.0], [0.0, 0.0, 0.0], [0.0, 2.518, 0.0], [0.0, 5.036, 0.0], [-2.518, 2.518, 0.0], [-2.518, 6.294, 0.89], [0.0, 1.259, 0.89], [0.0, 3.777, 0.89], [-2.518, 1.259, 0.89], [-2.518, 3.777, 0.89], [-1.259, 3.777, 1.78], [-1.259, 6.294, 1.78], [-3.777, 3.777, 1.78], [1.259, 3.777, 1.78], [-1.259, 1.259, 1.78], [-1.259, 5.036, 2.67], [-3.777, 2.518, 2.67], [1.259, 2.518, 2.67], [1.259, 5.036, 2.67], [-1.259, 2.518, 2.67], [0.0, 2.518, 3.561], [0.0, 5.036, 3.561], [-2.518, 2.518, 3.561], [-2.518, 5.036, 3.561], [0.0, 0.0, 3.561], [-2.526, 1.259, 4.444], [-0.0, 1.26, 4.45], [-0.008, 3.773, 4.449], [-2.515, 3.779, 4.451], [-2.531, 6.295, 4.447], [-1.271, 6.295, 5.331], [-3.766, 3.783, 5.346], [-1.263, 1.262, 5.329], [1.241, 3.767, 5.344], [-1.258, 3.772, 5.347], [-3.767, 2.518, 6.205], [1.232, 5.035, 6.204], [-1.234, 2.514, 6.241], [-1.3, 5.035, 6.238], [-3.779, 5.036, 6.278], [-5.044, 2.513, 7.018], [-0.073, 5.044, 7.097], [-2.46, 2.503, 7.098], [0.015, 2.51, 7.189], [-2.541, 5.043, 7.197], [-2.532, 6.393, 7.999], [-0.004, 6.293, 7.99], [0.0, 1.161, 7.99], [-2.517, 3.714, 8.079], [-0.019, 3.834, 8.079], [1.264, 4.211, 8.809], [-3.805, 3.34, 8.809], [-1.26, 6.667, 8.817], [-1.263, 0.89, 8.817], [-1.268, 3.78, 9.029], [-1.595, 5.458, 10.512], [-0.939, 2.108, 10.517], [-3.181, 3.103, 10.705], [0.655, 4.473, 10.707], [-5.041, 2.524, 12.433], [-3.782, 5.044, 12.456], [-1.266, 3.784, 12.677], [-2.523, 1.267, 12.726], [0.622, 4.397, 14.534], [-3.15, 3.173, 14.536], [-0.565, 1.867, 14.523], [-1.964, 5.701, 14.523], [-2.521, 1.267, 16.467], [-3.78, 5.042, 16.467], [-5.04, 2.526, 16.466], [-1.262, 3.785, 16.466], [0.623, 4.397, 18.395], [-3.153, 3.173, 18.392], [-0.565, 1.867, 18.411], [-1.962, 5.7, 18.41]]}, "structure_relaxed_in_r2scan": {"lattice_angstrom": [[2.518, 5.035, 0.0], [-5.035, 2.518, 0.0], [-2.523, 1.27, 31.926]], "species": ["Pt", "Pt", "Pt", "Pt", "Ti", "Ti", "Pt", "Pt", "C", "C", "C", "C", "C", "C", "C", "C", "C", "C", "C", "C", "C", "C", "C", "C", "C", "C", "C", "C", "C", "C", "C", "C", "C", "C", "C", "C", "C", "C", "C", "C", "C", "C", "C", "C", "C", "C", "C", "C", "C", "C", "C", "C", "C", "C", "C", "C", "C", "C", "C", "C", "C", "C", "C", "C", "C", "C", "C", "C", "C", "C", "C", "C", "C", "C", "C", "C", "C", "C", "C", "C", "C", "C", "C", "C", "C", "C", "C", "C", "C", "C", "C", "C", "C", "C", "C", "C", "C", "C", "C", "C", "C", "C", "C", "C", "C", "C", "C", "C", "Pt", "Pt", "Ti", "Ti", "Pt", "Pt", "Pt", "Pt", "Ti", "Ti", "Pt", "Pt", "Pt", "Pt", "Pt", "Pt", "Ti", "Ti", "Pt", "Pt"], "cartesian_positions_angstrom": [[0.005, -0.008, -11.814], [1.265, 2.509, -11.766], [-1.254, 3.768, -11.587], [-2.511, 1.251, -11.532], [-1.798, 5.678, -9.845], [-0.706, 1.858, -9.843], [-3.462, 3.374, -9.595], [0.958, 4.159, -9.597], [1.266, 2.512, -8.132], [-3.771, 2.152, -7.919], [1.263, 5.381, -7.922], [-1.244, 5.453, -7.933], [-1.268, 2.08, -7.932], [0.023, 2.461, -7.196], [-2.535, 5.086, -7.187], [-2.512, 7.551, -7.106], [-0.004, 5.124, -7.105], [-2.505, 2.414, -7.1], [-0.013, 3.781, -6.298], [-2.501, 3.761, -6.298], [0.063, 1.25, -6.221], [-2.577, 6.301, -6.214], [0.001, 6.284, -6.122], [-1.258, 3.775, -5.386], [-3.749, 3.782, -5.349], [1.233, 3.777, -5.347], [-1.234, 1.255, -5.308], [-1.277, 6.296, -5.306], [-1.266, 5.03, -4.455], [-3.776, 5.037, -4.454], [-1.249, 2.523, -4.452], [-3.776, 2.524, -4.443], [1.256, 5.033, -4.439], [0.0, 5.036, -3.561], [-2.518, 2.518, -3.561], [-2.518, 5.036, -3.561], [0.0, 0.0, -3.561], [0.0, 2.518, -3.561], [0.0, 6.294, -2.67], [-2.518, 3.777, -2.67], [-2.518, 6.294, -2.67], [0.0, 1.259, -2.67], [0.0, 3.777, -2.67], [1.259, 3.777, -1.78], [-1.259, 1.259, -1.78], [-1.259, 3.777, -1.78], [-1.259, 6.294, -1.78], [-3.777, 3.777, -1.78], [1.259, 5.036, -0.89], [-1.259, 2.518, -0.89], [-1.259, 5.036, -0.89], [-3.777, 2.518, -0.89], [1.259, 2.518, -0.89], [-2.518, 5.036, 0.0], [0.0, 0.0, 0.0], [0.0, 2.518, 0.0], [0.0, 5.036, 0.0], [-2.518, 2.518, 0.0], [-2.518, 6.294, 0.89], [0.0, 1.259, 0.89], [0.0, 3.777, 0.89], [-2.518, 1.259, 0.89], [-2.518, 3.777, 0.89], [-1.259, 3.777, 1.78], [-1.259, 6.294, 1.78], [-3.777, 3.777, 1.78], [1.259, 3.777, 1.78], [-1.259, 1.259, 1.78], [-1.259, 5.036, 2.67], [-3.777, 2.518, 2.67], [1.259, 2.518, 2.67], [1.259, 5.036, 2.67], [-1.259, 2.518, 2.67], [0.0, 2.518, 3.561], [0.0, 5.036, 3.561], [-2.518, 2.518, 3.561], [-2.518, 5.036, 3.561], [0.0, 0.0, 3.561], [-2.524, 1.26, 4.441], [0.003, 1.258, 4.448], [-0.006, 3.776, 4.45], [-2.517, 3.778, 4.453], [-2.525, 6.293, 4.449], [-1.264, 6.295, 5.331], [-3.77, 3.787, 5.344], [-1.262, 1.258, 5.328], [1.244, 3.772, 5.345], [-1.26, 3.781, 5.349], [-3.755, 2.52, 6.199], [1.239, 5.036, 6.2], [-1.23, 2.518, 6.239], [-1.283, 5.041, 6.241], [-3.769, 5.037, 6.28], [-5.035, 2.521, 7.015], [-0.058, 5.05, 7.105], [-2.455, 2.509, 7.105], [0.019, 2.51, 7.19], [-2.528, 5.048, 7.19], [-2.52, 6.391, 7.992], [0.0, 6.297, 7.994], [0.004, 1.165, 7.998], [-2.495, 3.725, 8.075], [-0.017, 3.838, 8.078], [1.276, 4.204, 8.822], [-3.784, 3.349, 8.82], [-1.259, 6.653, 8.811], [-1.262, 0.904, 8.813], [-1.257, 3.767, 9.016], [-1.556, 5.421, 10.483], [-0.954, 2.127, 10.489], [-3.235, 3.128, 10.741], [0.723, 4.428, 10.74], [-5.034, 2.519, 12.434], [-3.776, 5.037, 12.488], [-1.258, 3.777, 12.664], [-2.518, 1.26, 12.714], [0.613, 4.398, 14.497], [-3.129, 3.158, 14.497], [-0.575, 1.864, 14.502], [-1.942, 5.694, 14.502], [-2.518, 1.262, 16.418], [-3.777, 5.038, 16.416], [-5.036, 2.52, 16.416], [-1.259, 3.779, 16.417], [0.616, 4.398, 18.336], [-3.133, 3.16, 18.335], [-0.574, 1.863, 18.33], [-1.945, 5.695, 18.33]]}}], "notes_on_the_results": {"notes": ["the search could add or remove atoms at the chemical potentials given, as if from a reservoir, and the interface energy includes what that gained; had the two crystals been their only source, with pure elements left over, the same cells would give 4.71 J/m², or less if those elements reacted in turn"]}, "run_times": ["structure search with the learned potential PET-MAD (128 atoms): 1,031 s on 16 vCPUs (AMD EPYC).", "r²SCAN relaxation in our DFT code (128 atoms): 71 s on 16 vCPUs (AMD EPYC).", "r²SCAN single point in our DFT code (128 atoms): 311 s on 16 vCPUs (AMD EPYC)."]}